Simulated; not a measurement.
{"formula": "MoNiSi", "space_group": "Pnma", "property": "Bader charges", "method": {"name": "r²SCAN, with Bader's analysis of the density", "program": "our DFT code", "known_error": "In our tests on over 100 crystals, our DFT code's and VASP's mean charges of an element differed by 0.01 e in the median, and by about 0.3 e at most, in perchlorates, where our DFT code's match a calculation with all the electrons."}, "notes": ["A Bader charge is not an oxidation state: in a salt it's usually smaller, and in an alloy it also counts how the atoms share the space.", "Our own script averages the atoms' charges, and gives any maximum of the density on a bond between two like atoms of a non-metal or metalloid to those atoms.", "Electrons between the atoms, as in an electride, count as an atom's unless the density has a maximum there."], "values": {"mean_charges_e": {"Mo": 0.62, "Ni": -0.54, "Si": -0.08}, "mean_basin_volumes_Å3": {"Mo": 14.1, "Ni": 11.6, "Si": 11.9}}, "structure": {"cell": {"a": 6.008, "b": 3.581, "c": 7.001}, "sites": [["Mo", "4c", 0.0214, 0.25, 0.17], ["Ni", "4c", 0.1512, 0.25, 0.5658], ["Si", "4c", 0.2779, 0.25, 0.8776]], "relaxed_in": "r²SCAN", "starting_structure": "a calculated one from the Open Quantum Materials Database"}, "ground_state": {"method": "r²SCAN", "program": "our DFT code", "energy_above_hull_meV_per_atom": 29, "magnetic_order": "none"}, "notes_on_the_results": {"notes": ["The remaining notes are on the crystal's structure and ground state.", "The crystal lies 29 meV per atom above another structure of this formula, one from our own calculations in space group Cmcm."]}, "run_times": {"this_property": ["Our DFT code, r²SCAN single point with Bader charges (12 atoms, 588 k-points): 82 s on 4 vCPUs (Intel Xeon)."]}}